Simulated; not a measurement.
{"formula": "Se", "space_group": "Cc", "property": "band gap under pressure", "method": {"name": "r²SCAN+rVV10, from cells of slightly less and more volume with the shape and atoms relaxed, at 0 K", "program": "dft", "known_error": "In our tests of r²SCAN on nine mostly stiff crystals without moments, the gap's dE/d ln V was on average 1.0 eV from the measured one and its dE/dP 7 meV per GPa, though a soft crystal's error per GPa can be many times that."}, "notes": ["Its molecules, chains or layers are only weakly bound to one another, so the modulus, and any slope per GPa, is rough.", "The remaining notes are on the crystal's structure and ground state.", "The gap in r²SCAN+rVV10 is typically 20 to 30% too narrow, by our tests."], "caution": "Some of these results are doubtful; see the notes after them.", "values": {"gap_slope_with_pressure_meV_per_GPa": -182, "gap_slope_with_log_volume_eV": 1.35, "least_direct_gap_slope_with_log_volume_eV": 0.59, "hydrostatic_bulk_modulus_GPa": 7.4}, "measured": ["Measured on Se (P3221): bulk modulus 14.9 GPa (single crystal, high-pressure single-crystal X-ray diffraction).", "Measured on Se (phase not stated): bulk modulus 9.1 GPa (measurement temperature between 1 and 300 K).", "Measured on Se (phase not stated): bulk modulus 9.1 GPa (298 K, isothermal).", "Measured on Se (P3121): pressure slope of the gap -200 meV/GPa."], "structure": {"cell": {"a": 8.523, "b": 14.423, "c": 6.378, "beta": 117.86}, "sites": [["Se", "4a", 0, 0.0382, 0], ["Se", "4a", 0.1566, 0.3509, 0.5847], ["Se", "4a", 0.1597, 0.0768, 0.393], ["Se", "4a", 0.2863, 0.3065, 0.984], ["Se", "4a", 0.3543, 0.1493, -0.007]], "relaxed_in": "r²SCAN+rVV10", "starting_structure": "a calculated one from the Open Quantum Materials Database"}, "ground_state": {"method": "r²SCAN+rVV10", "program": "dft", "energy_above_hull_meV_per_atom": 102, "band_gap_eV": 1.54, "magnetic_order": "none"}, "notes_on_the_results": {"notes": ["With 2% less and more volume (steps of 0.02 in ln V), and the shape and atoms relaxed, the pressure changes by +0.16 and −0.14 GPa, which is a bulk modulus of 7.4 GPa. Each 1% of volume changes a by −0.02%, b by 0.75% and c by 0.23%, and the angles too.", "The r²SCAN+rVV10 gap changes by −26 meV when squeezed and by +28 meV when stretched, so dE/d ln V is 1.35 eV and dE/dP is −181.6 meV per GPa.", "The least direct gap changes by −12 meV when squeezed and by +11 meV when stretched, so its dE/d ln V is 0.59 eV and its dE/dP is −79.4 meV per GPa.", "A slope of under 1 eV in the volume is within the method's error, so even its sign is unsure.", "The remaining notes are on the crystal's structure and ground state.", "Another structure of this formula, a measured one (COD 9008579) in space group P3_221, lies 102 meV per atom below the crystal."]}, "run_times": {"this_property": ["r²SCAN+rVV10 relaxation in a fixed cell, 9 runs (10 atoms, 105 k-points): from 30 s (3 steps) to 90 s (6 steps) on 16 vCPUs (Intel Xeon), summing to 7.2 min.", "r²SCAN+rVV10 single point with band energies, 3 runs (10 atoms, 36 k-points): from 19 s to 23 s (both of those: bands at 52 k-points) on 16 vCPUs (Intel Xeon), summing to 61 s.", "Together these used 2.2 vCPU-hours."]}}